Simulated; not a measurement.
{"fragment": "CF2", "formula": "CF2", "face": "Rh(211)", "about": "Part of a network of reactions for the thermal atomic layer deposition of Rh on itself. The slab was cut from the crystal at rev-vdW-DF2's lattice (a = 3.811 Å), and is 8.4 Å thick, with its lowest 50% of atoms held. It has (111) terraces three atoms wide, between (100) steps. In rev-vdW-DF2's tests of this slab with Cl, CO and an adatom, a finer k-mesh than the energies' moved an energy of adsorption by up to 0.02 eV (1.3%), a wider cell (where the site was the same) by 0.006 eV (0.4%), and more held layers by 0.03 eV (1.7%), where the percentages are of those energies' mean size. The clean slab has no moment in rev-vdW-DF2, but r²SCAN+rVV10 has a magnetic state that is 2 meV an atom lower, which isn't used.", "method": "Plane-wave PAW DFT. rev-vdW-DF2 made the structures and vibrations, from starts that learned potentials proposed, and r²SCAN+rVV10, optB88-vdW and RPBE are single points on those structures. optB88-vdW is close kin to rev-vdW-DF2, so their agreement shows little, and RPBE has no dispersion, so it binds large fragments too weakly. A star marks what is adsorbed. Each fragment is alone in its cell on a clean face, where a film that grows is crowded and rough. Energies are electronic, with no zero-point energy unless they say so. The slab is Rh72, with its lowest 36 atoms held, in a cell of 1.07 nm² by 25 Å, with a dipole correction. Its k-mesh is 2×2 shifted for structures and 3×3 for energies, which are extrapolated from a Gaussian smearing of 0.2 eV. Each energy had a search for lower electronic states. rev-vdW-DF2's also tested for a magnet, and the other methods have spin only where it found one. Free molecules and solids were relaxed in rev-vdW-DF2 too, in cells and meshes of their own, and each method has one cutoff for them and the slab. Atoms count as bonded within 1.22 times the sum of their covalent radii plus 0.1 Å, and hollows of different stacking aren't told apart. Wavenumbers are with the slab held still, so by the reduced mass the stretch of a bond to one of its atoms is too low, by up to about half where that atom is much the lighter.", "search": "The learned potential PET-MAD relaxed 112 starts, which were made by docking it at random sites. It then tried 64 changes to the lowest. Another learned potential relaxed 144 more starts. DFT relaxed 3 of the proposed structures.", "known_errors": ["Against 9 binding energies of H, O and small molecules on Ru, Rh and Ir, derived from measurements, the mean absolute error was 0.33 eV (29% of the mean size) in rev-vdW-DF2, 0.49 (43%) in r²SCAN+rVV10, 0.33 (29%) in optB88-vdW and 0.29 (25%) in RPBE. In rev-vdW-DF2, all of them were too strong. RPBE's error is mostly that of NH₃ and two alkanes, which it binds too weakly or not at all. In rev-vdW-DF2, 7 differences between them of over 0.2 eV (0.61 on average) were 25% off, and 100% had the right sign. So rev-vdW-DF2 missed our pass mark (0.2 eV and 25%, with differences under 50% off and 85% right in sign). Trends between faces are barely tested. No measured case had a halogen, a precursor or a large ligand, or was on Mo or a compound.", "A random 75 early fragments were searched again, about three times as hard and from another seed. In rev-vdW-DF2 that found a state over 0.1 eV lower (3% of a mean formation energy) in 6 of them, by at most 0.8 eV. The larger ones among them had had about 50 to 65 starts on PET-MAD, where later ones have 112."], "formation_energy_eV": {"reaction": "2 HF(g) + CH4(g) → CF2* + 3 H2(g)", "rev-vdW-DF2": 1.57, "r²SCAN+rVV10": 1.59, "optB88-vdW": 1.51, "RPBE": 2.2, "range": "0.69 eV, 40% of their mean size (0.08 eV without RPBE)", "signs": "agree"}, "in_rev-vdW-DF2": {"bonded": "C to 2 Rh", "bonds_to_the_slab_Å": {"C2–Rh(s)": [2.03, 2.03]}, "own_bonds_Å": {"F1–C2": 1.35, "C2–F3": 1.36}, "bader_charge_e": -0.28, "bader_charges_e": {"F1": -0.63, "C2": 0.97, "F3": -0.62}, "work_function_eV": {"clean": 5.15, "with_it": 5.45}, "d_band_centre_of_the_bonded_atoms_when_clean_eV": -1.6, "largest_move_of_a_slab_atom_Å": 0.08, "wavenumbers_cm-1": "42 126 141 234 254 443 594 978 1034", "poses_and_their_eV_above_it_on_the_structures_mesh": [["C to 2 Rh", 0.0], ["C to 2 Rh", 0.19], ["C to 1 Rh", 0.43]], "structure_Å": "F1 0.00 0.00 1.99; C2 -0.80 -0.98 1.52; F3 -1.31 -1.60 2.62; Rh(s) -2.14 -0.53 0.07; Rh(s) -0.10 -2.21 0.07"}, "run_times": ["a search for a fragment's poses with the learned potential PET-MAD (75 atoms): 585 s on 16 vCPUs (Intel Xeon).", "relaxations with a learned potential, and not DFT (75 atoms): 14 s on one shared H100.", "rev-vdW-DF2 relaxation of a slab, 4 runs (72 to 75 atoms): 34 to 427 s each on 16 vCPUs (AMD EPYC, Intel Xeon).", "rev-vdW-DF2 single point on a slab, with a search for lower electronic states, 3 runs (72 to 75 atoms): 25 to 422 s each on 16 vCPUs (AMD EPYC, Intel Xeon).", "r²SCAN+rVV10 single point on a slab, with a search for lower electronic states, 2 runs (72 to 75 atoms): 122 to 474 s each on 16 vCPUs (AMD EPYC, Intel Xeon).", "optB88-vdW single point on a slab, with a search for lower electronic states, 2 runs (72 to 75 atoms): 38 to 50 s each on 16 vCPUs (AMD EPYC).", "RPBE single point on a slab, with a search for lower electronic states, 2 runs (72 to 75 atoms): 29 to 41 s each on 16 vCPUs (AMD EPYC).", "rev-vdW-DF2 force constants of an adsorbate by finite differences in the DFT code (75 atoms): 413 s on 16 vCPUs (Intel Xeon)."]}